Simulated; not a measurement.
{"formula": "Ba3DyRu2O9", "space_group": "P6_3/mmc", "property": "electronic permittivity and Born charges", "method": {"name": "HSE06 perturbation theory, with the ions held, on the structure from r²SCAN, in its magnetic order", "program": "our DFT code", "known_error": "In our tests of HSE06 on 15 magnetic insulators, beside four in which it gave no value or didn't finish, the electronic permittivity was typically 6% from the measured one, and no crystal's mean error was much over 10%, except in two compounds of Eu, whose values were 20 and 51% too high, but no tested crystal had 4f in the core or had a moment on a 4d or 5d metal."}, "notes": ["The indices and the reflectance, at normal incidence, hold well below the gap and above the vibrations, and the polarisability is by Clausius and Mossotti's relation. A single permittivity is a mean over directions, and the single index and the reflectance follow from the mean electronic permittivity. The principal indices are listed lowest first, and the birefringence is their spread.", "Tensors have x along a and y in the plane of a and b, and a Born tensor is that of the atom at its site's listed position, with a row for each direction of the field. An element's sites are numbered in the structure's order.", "The structure's stability wasn't tested in HSE06.", "The remaining notes are on the crystal's structure and ground state.", "Dy is calculated as trivalent, with its 4f electrons held in the core, so their moment and levels are left out. Its PAW file is pslibrary's, regenerated with an added f projector that was set by agreement with VASP.", "r²SCAN can choose the wrong magnetic order, or give one to a crystal that really has none."], "caution": "Some of these results are doubtful; see the notes after them.", "values": {"electronic_permittivity": 5.59, "refractive_index": 2.36, "principal_refractive_indices": [2.184, 2.184, 2.689], "birefringence": 0.504, "reflectance_below_the_gap": 0.164, "electronic_polarisability_Å3_per_formula_unit": 31.6, "electronic_permittivity_tensor": [[4.77, 0, 0], [0, 4.77, 0], [0, 0, 7.23]], "born_charges_e": [{"site": "Ba1", "mean": 2.41, "tensor": [[3.01, 0, 0], [0, 3.01, 0], [0, 0, 1.21]]}, {"site": "Ba2", "mean": 2.99, "tensor": [[2.9, 0, 0], [0, 2.9, 0], [0, 0, 3.19]]}, {"site": "Dy", "mean": 6.26, "tensor": [[5.41, 0, 0], [0, 5.41, 0], [0, 0, 7.96]]}, {"site": "Ru", "mean": 4.48, "tensor": [[4.26, 0, 0], [0, 4.26, 0], [0, 0, 4.93]]}, {"site": "O1", "mean": -1.89, "tensor": [[-1.56, 0, 0], [0, -2.79, 0], [0, 0, -1.33]]}, {"site": "O2", "mean": -2.99, "tensor": [[-1.72, 0, 0], [0, -3.68, -1.49], [0, -2.61, -3.57]]}]}, "structure": {"cell": {"a": 5.911, "c": 14.463}, "sites": [["Ba", "2b", 0, 0, 0.25], ["Ba", "4f", "1/3", "2/3", 0.0982], ["Dy", "2a", 0, 0, 0], ["Ru", "4f", "1/3", "2/3", 0.6617], ["O", "6h", 0.5111, 0.0222, 0.25], ["O", "12k", 0.1758, 0.3516, 0.5886]], "relaxed_in": "r²SCAN", "starting_structure": "a measured one from the Crystallography Open Database"}, "ground_state": {"method": "r²SCAN", "program": "our DFT code", "energy_above_hull_meV_per_atom": 0, "magnetic_order_without_4f_moments": "antiferromagnetic"}, "notes_on_the_results": {"notes": ["Where the gap without exact exchange is narrow or closed, as it is here, HSE06's electronic permittivity can be far off.", "The remaining notes are on the crystal's structure and ground state.", "Without a U, the gap in r²SCAN of a compound with moments on an open d shell can be several times too narrow.", "The ground state leaves out spin–orbit coupling, which is strong on Ru, and can change or remove the moments, and with them the order and any gap."]}, "run_times": {"this_property": ["Our DFT code, HSE06 single point (30 atoms, 32 k-points, spin-polarised): 9.2 min on 16 vCPUs (AMD EPYC).", "Our DFT code, HSE06 DFPT permittivity and Born charges with their ground state (30 atoms, 32 k-points, spin-polarised): 37 min on 32 vCPUs (AMD EPYC).", "Together these used 22 vCPU-hours."]}}